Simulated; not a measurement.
{"formula": "Ba2MgSn6", "space_group": "P-3m1", "property": "orbital make-up of the electronic states", "method": {"name": "r²SCAN, with Löwdin's projections of the states", "program": "our DFT code", "known_error": "In our tests on 61 crystals, our DFT code and VASP agreed within 0.05 eV on a centre and 1 point on a share nine times in ten, but another choice of orbitals often changes a share by 10 to 60% of itself, and typically moves a centre by 0.1 eV, or by 0.3 for an early metal's d and 0.7 for a metal's p."}, "notes": ["Our DFT code projects the states on free atoms' orbitals, made orthogonal by Löwdin's method, and our own script averages over energy, so counts and shares are approximate.", "A shell's centre is the mean energy of the middle 80% of its filled states, over all its element's atoms, and its marks are the means around their 10% and 90% points. Its count includes its share of the bonds, so a formally empty shell has one too.", "Energies are from the Fermi level, and states are counted down to −17 eV. A shell may have gaps between its marks, so its centre is a mean and needn't be a level. Weight in a distant band can pull a mark far out, and the centre too.", "Densities of states are of both spins, and are converged to about 5%, except beside narrow peaks and in dips. Those at the Fermi level are averaged over about 0.1 eV, so beside a steep edge they take in its tail.", "The rest of the states lies in shells that aren't named, such as most elements' outer s, or in no orbital, as between the atoms. Most metals' empty p shells aren't projected on, so their neighbours' counts and shares take in part of that weight.", "The empty d shell of Ba is projected on for the shares, and not for the counts.", "The d shell of Ba is wide enough to take in part of the neighbours' states, so its weight at the Fermi level can be too high.", "These states are calculated without spin–orbit coupling, which would split Ba 5p and Sn 5p.", "The remaining notes are on the crystal's structure and ground state.", "r²SCAN puts grey tin, the reference for Sn, about 0.1 eV per atom too far below white tin, the metal (against the real difference in Mehl et al., arXiv:2010.07168). So a metal's formation energy can be about 0.1 eV too high for each Sn atom, as our fit to measured intermetallics also finds, with a wide scatter. That changes its energy above the hull only where elemental Sn is a competing phase."], "structure": {"cell": {"a": 7.053, "c": 6.363}, "sites": [["Ba", "2d", "1/3", "2/3", 0.1586], ["Mg", "1a", 0, 0, 0], ["Sn", "6i", 0.1805, 0.8195, 0.6613]], "relaxed_in": "r²SCAN", "starting_structure": "a calculated one from the Alexandria database"}, "values": {"filled_shells": {"Ba 5p": {"electrons_per_atom": 6.0, "centre_eV": -14.26, "lower_mark_eV": -14.4, "upper_mark_eV": -13.9}, "Sn 5s": {"electrons_per_atom": 1.6, "centre_eV": -7.21, "lower_mark_eV": -9.7, "upper_mark_eV": -3.1}, "Sn 5p": {"electrons_per_atom": 3.0, "centre_eV": -2.74, "lower_mark_eV": -7.4, "upper_mark_eV": -0.7}}, "states_at_the_fermi_level_per_eV_per_atom": 0.4, "mean_states_per_eV_per_atom_in_ranges_from_the_fermi_level": {"−1.5 to 0 eV": 0.37, "−0.3 to 0 eV": 0.37, "0 to 0.3 eV": 0.45, "0 to 1.5 eV": 0.53}, "shares_at_the_fermi_level_percent": {"Sn 5p": 67, "Ba 5d": 17, "Sn 5s": 8, "the rest": 7}, "states_at_the_fermi_level_per_eV_per_atom_of_its_element": {"Ba 5d": 0.31, "Sn 5s": 0.049, "Sn 5p": 0.4}}, "ground_state": {"method": "r²SCAN", "program": "our DFT code", "energy_above_hull_meV_per_atom": 35, "magnetic_order": "none"}, "notes_on_the_results": {"notes": ["Within 1.5 eV of the Fermi level the density of states, per eV and atom and averaged over about 0.1 eV, is highest (0.84) at +1.45 eV. Within 1.5 eV of the Fermi level it is lowest (0.30) at −0.70 eV."]}, "run_times": {"this_property": ["Our DFT code, r²SCAN single point with density of states, 2 runs (9 atoms, 6×6×6 k-mesh, 11×11×11 k-mesh for the density of states): 20 s each on 16 vCPUs (AMD EPYC).", "Of these, the runs added for the analysis of the shells (methods run: r²SCAN) used 5.3 vCPU-minutes.", "Of these, the runs added for the analysis of the Fermi level (methods run: r²SCAN) used 5.3 vCPU-minutes.", "A calculation may also rest on runs that weren't added for it."]}}